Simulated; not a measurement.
{"formula": "Pt2Ag8Au", "space_group": "C2/m", "property": "orbital make-up of the electronic states", "method": {"name": "r²SCAN, with Löwdin's projections of the states", "program": "our DFT code", "known_error": "In our tests on 61 crystals, our DFT code and VASP agreed within 0.05 eV on a centre and 1 point on a share nine times in ten, but another choice of orbitals often changes a share by 10 to 60% of itself, and typically moves a centre by 0.1 eV, or by 0.3 for an early metal's d and 0.7 for a metal's p."}, "notes": ["Our DFT code projects the states on free atoms' orbitals, made orthogonal by Löwdin's method, and our own script averages over energy, so counts and shares are approximate.", "A shell's centre is the mean energy of the middle 80% of its filled states, over all its element's atoms, and its marks are the means around their 10% and 90% points. Its count includes its share of the bonds, so a formally empty shell has one too.", "Energies are from the Fermi level, and states are counted down to −12 eV. A shell may have gaps between its marks, so its centre is a mean and needn't be a level. Weight in a distant band can pull a mark far out, and the centre too.", "Densities of states are of both spins, and are converged to about 5%, except beside narrow peaks and in dips. Those at the Fermi level are averaged over about 0.1 eV, so beside a steep edge they take in its tail.", "These states are calculated without spin–orbit coupling, which would split Au 5d and Pt 5d."], "caution": "Some of these results are doubtful; see the notes after them.", "values": {"filled_shells": {"Pt 5d": {"electrons_per_atom": 9.3, "centre_eV": -2.38, "lower_mark_eV": -5.2, "upper_mark_eV": -0.9}, "Ag 4d": {"electrons_per_atom": 9.9, "centre_eV": -4.63, "lower_mark_eV": -6.1, "upper_mark_eV": -2.9}, "Au 5d": {"electrons_per_atom": 9.8, "centre_eV": -4.34, "lower_mark_eV": -6.2, "upper_mark_eV": -2.8}}, "states_at_the_fermi_level_per_eV_per_atom": 0.3, "mean_states_per_eV_per_atom_in_ranges_from_the_fermi_level": {"−1.5 to 0 eV": 0.61, "−0.3 to 0 eV": 0.29, "0 to 0.3 eV": 0.28, "0 to 1.5 eV": 0.27}, "shares_at_the_fermi_level_percent": {"Pt 5d": 27, "Ag 4d": 12, "Au 5d": 2, "the rest": 60}, "states_at_the_fermi_level_per_eV_per_atom_of_its_element": {"Pt 5d": 0.44, "Ag 4d": 0.05, "Au 5d": 0.053}}, "structure": {"cell": {"a": 14.686, "b": 4.08, "c": 6.387, "beta": 104.61}, "sites": [["Pt", "4i", 0.2716, 0, 0.369], ["Ag", "4i", 0.0927, 0, 0.4583], ["Ag", "4i", 0.184, 0, 0.9105], ["Ag", "4i", 0.3626, 0, 0.8136], ["Ag", "4i", 0.4519, 0, 0.2721], ["Au", "2a", 0, 0, 0]], "relaxed_in": "r²SCAN", "starting_structure": "a calculated one from the Alexandria database"}, "ground_state": {"method": "r²SCAN", "program": "our DFT code", "energy_above_hull_meV_per_atom": 24, "magnetic_order": "none"}, "notes_on_the_results": {"notes": ["Within 1.5 eV of the Fermi level the density of states, per eV and atom and averaged over about 0.1 eV, is highest (1.29) at −1.30 eV. It stays above half of that from −1.78 to −0.98 eV, which reaches beyond those 1.5 eV. Within 1.5 eV of the Fermi level it is lowest (0.24) at +1.10 eV.", "The rest of the states lies in shells that aren't named, such as most elements' outer s, or in no orbital, as between the atoms. At the Fermi level it is so large that the named shells are a poor description. Most metals' empty p shells aren't projected on, so their neighbours' counts and shares take in part of that weight."]}, "run_times": {"this_property": ["Our DFT code, r²SCAN single point with density of states (11 atoms, 486 k-points, 3,179-point k-mesh for the density of states): 2.0 min on 16 vCPUs (Intel Xeon)."]}}